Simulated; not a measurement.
{"formula": "FrInSn", "space_group": "P4/nmm", "property": "band gap", "method": {"name": "HSE06, without phonons or spin–orbit coupling", "program": "dft", "known_error": "In our tests HSE06 closed several narrow gaps, of up to 0.3 eV, and an optical one of 0.75 eV. A zero can also be false where the real crystal has a lower symmetry."}, "notes": ["The remaining notes are on the crystal's structure and ground state.", "Nearly all the compounds of Fr from which the hull is built are copies of like elements' compounds, so a missing competing phase is likelier than usual."], "values": {"band_gap_eV": 0.0, "band_gap_with_spin_orbit_eV": null}, "structure": {"origin_choice": 2, "cell": {"a": 4.999, "c": 9.577}, "sites": [["Fr", "2c", 0.25, 0.25, 0.3466], ["In", "2a", 0.75, 0.25, 0], ["Sn", "2c", 0.25, 0.25, 0.8177]], "relaxed_in": "r²SCAN", "starting_structure": "a guess, made by putting other elements into another crystal's structure, with its cell estimated from like compounds, by learned potentials and a fit to DFT's volumes"}, "ground_state": {"method": "r²SCAN", "program": "dft", "energy_above_hull_meV_per_atom": 0, "band_gap_eV": 0.0, "band_gap_with_spin_orbit_eV": 0.0, "magnetic_order": "none"}, "notes_on_the_results": {"notes": ["HSE06 with spin–orbit coupling wasn't run, since so plain a metal would have no gap with it either."]}, "run_times": {"this_property": ["HSE06 single point with band energies (6 atoms, 64 k-points, bands at 7 k-points): 33 s on 16 vCPUs (Intel Xeon)."]}}